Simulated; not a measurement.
{"formula": "Ni2GaO4", "space_group": "Fd-3m", "property": "band gap", "method": {"name": "HSE06, without phonons or spin–orbit coupling", "program": "dft", "known_error": "In our tests HSE06 and r²SCAN disagreed on which magnets are half-metals, as on Co₂MnSi and Co₂FeSi, and we have no test of one spin's gap against measurement."}, "notes": ["HSE06 exaggerates a metal's splitting of the spins, and can make a half-metal of one that really has no such gap, or no moments.", "The calculation keeps the crystal's symmetry, so it could miss a gap that needs orbitals or charges to order, or atoms to pair.", "The remaining notes are on the crystal's structure and ground state.", "r²SCAN+U can choose the wrong magnetic order, or give one to a crystal that really has none."], "caution": "The crystal's structure or ground state is in some doubt; see the notes after the results.", "values": {"band_gap_eV": 0.0, "gap_of_one_spin_eV": 4.96, "sizes_of_the_largest_moments_within_atomic_spheres_μB": {"Ni": 1.48}}, "structure": {"origin_choice": 2, "cell": {"a": 8.224}, "sites": [["Ni", "16c", 0, 0, 0], ["Ga", "8b", 0.375, 0.375, 0.375], ["O", "32e", 0.2439, 0.2439, 0.2439]], "relaxed_in": "r²SCAN+U (U = 2.4 eV on Ni)", "starting_structure": "a calculated one from the Open Quantum Materials Database"}, "ground_state": {"method": "r²SCAN+U", "program": "dft", "energy_above_hull_meV_per_atom": 14, "band_gap_eV": 0.0, "magnetic_order": "ferromagnetic"}, "notes_on_the_results": {"notes": ["It is a half-metal in HSE06: the minority spin has a gap of 4.96 eV, with the Fermi level about 1.3 eV above the gap's lower edge.", "In r²SCAN+U it is a half-metal too.", "The remaining notes are on the crystal's structure and ground state.", "Learned potentials relaxed some other structures of this formula and put them higher, and DFT didn't calculate them, so one may still be lower.", "The crystal comes out as a metal with its U, which suits insulators: a U favours moments, and an order of charges or orbitals that would open a gap can be missed."]}, "run_times": {"this_property": ["HSE06 single point with band energies, 2 runs (14 atoms, 5×5×5 k-mesh, bands at 5 k-points, spin-polarised): 2.7 to 2.9 min each on 16 vCPUs (AMD EPYC).", "PBEsol+U single point, 2 runs (14 atoms, 16 k-points, spin-polarised): 5 s each on 4 vCPUs (AMD EPYC).", "PBEsol+U search for the lowest filling of the orbitals (14 atoms, 16 k-points, spin-polarised, light settings): 3 s on 4 vCPUs (AMD EPYC).", "Together these used 90 vCPU-minutes."]}}